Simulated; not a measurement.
{"material": "amorphous Ge₃₂Si₁₆Sb₇Te₂₃.₄Se₂₁.₆", "family": "chalcogenide glasses", "design": {"Ge": 32, "As": 0, "Sb": 7, "Si": 16, "Ga": 0, "chalcogens": {"Te": 52, "Se": 48}}, "nominal_atomic_percent": {"Ge": 32, "Si": 16, "Sb": 7, "Te": 23.4, "Se": 21.6}, "method": "A learned potential (a NEP fitted to r²SCAN-D3) cooled 16 melts of about 400 atoms from 1400 K at 0.5 K/ps in LAMMPS. The melts were cooled under 0.1 GPa, which was then released. The densities and neighbours are the potential's, at 300 K, over the 16 that stayed amorphous. The mean coordination counts an atom's neighbours, which lie within 1.18 times the sum of the covalent radii. The neighbours are counted in the same way. The rest are means over small cells, which the potential quenched faster. r²SCAN-D3 in the DFT code relaxed the atoms without spin, in a cell whose volume the potential had set, and HSE06 was run on the result. A gap lies between a cell's highest filled and lowest empty levels at Γ. The gap without tail states leaves about four orbitals per hundred atoms out of each band. The formation energy is from the elements' crystals, with no correction. The quench is many orders of magnitude faster than any real melt's, and the glass has no hydrogen or pores, so a deposited film may be denser or lighter. This composition may crystallise or unmix when it is really melted. In tests r²SCAN-D3 lowered the potential's resting cells by 20 to 75 meV/atom, so the potential's structures are approximate.", "check_against_measurements": {"summary": "This method's density was compared with 44 bulk chalcogenide glasses. It was 5% low on average and 12% low at worst, and a change between any two was off by 4.4% (root mean square). Between like glasses of one series it did no better than keeping the volume of an atom constant. The error follows the composition, for a reason that is unchecked. Ge–As–Se glasses with at most 25% Ge and at least 60% Se were 6 to 10% too light and GeS₂ 12%, while selenides with 33 to 40% Ge were within 2%, glasses with Ga within about 3%, and tellurides 0 to 5% too light. The number density is the same quantity over the known mean mass, so it has the same errors. No deposited film was compared, and nor was any gap, formation energy or coordination number.", "properties": {"density": {"bar": "met", "least_change_taken_as_resolved": "13%"}, "number density": {"bar": "met", "least_change_taken_as_resolved": "13%"}}}, "density_g_per_cm3": {"mean": 4.58, "standard_error": 0.017}, "atoms_per_nm3": {"mean": 33.157, "standard_error": 0.121}, "mean_coordination": {"mean": 3.088, "standard_error": 0.007}, "formation_energy_ev_per_atom": {"mean": -0.024, "standard_error": 0.003}, "r2scan_gap_ev": {"mean": 0.51, "standard_error": 0.04}, "r2scan_gap_without_tail_states_ev": {"mean": 1.225, "standard_error": 0.049}, "hse06_gap_ev": {"mean": 0.73, "standard_error": 0.07}, "hse06_gap_without_tail_states_ev": {"mean": 1.56, "standard_error": 0.054}, "each_glass_density_g_per_cm3": [4.442, 4.668, 4.575, 4.627, 4.553, 4.646, 4.586, 4.587, 4.633, 4.533, 4.683, 4.545, 4.516, 4.494, 4.636, 4.551], "neighbours": {"Ge": {"Ge": {"number": 1.417, "distance_angstrom": 2.517}, "Sb": {"number": 0.331, "distance_angstrom": 2.732}, "Si": {"number": 0.373, "distance_angstrom": 2.426}, "Se": {"number": 0.594, "distance_angstrom": 2.486}, "Te": {"number": 1.074, "distance_angstrom": 2.722}}, "Sb": {"Ge": {"number": 1.511, "distance_angstrom": 2.732}, "Sb": {"number": 0.433, "distance_angstrom": 2.953}, "Si": {"number": 0.301, "distance_angstrom": 2.64}, "Se": {"number": 0.252, "distance_angstrom": 2.694}, "Te": {"number": 0.772, "distance_angstrom": 2.915}}, "Si": {"Ge": {"number": 0.745, "distance_angstrom": 2.426}, "Sb": {"number": 0.132, "distance_angstrom": 2.64}, "Si": {"number": 0.631, "distance_angstrom": 2.36}, "Se": {"number": 1.563, "distance_angstrom": 2.3}, "Te": {"number": 0.93, "distance_angstrom": 2.545}}, "Se": {"Ge": {"number": 0.88, "distance_angstrom": 2.486}, "Sb": {"number": 0.082, "distance_angstrom": 2.694}, "Si": {"number": 1.158, "distance_angstrom": 2.3}, "Te": {"number": 0.001, "distance_angstrom": 2.665}}, "Te": {"Ge": {"number": 1.469, "distance_angstrom": 2.722}, "Sb": {"number": 0.231, "distance_angstrom": 2.915}, "Si": {"number": 0.636, "distance_angstrom": 2.545}, "Se": {"number": 0.001, "distance_angstrom": 2.665}, "Te": {"number": 0.011, "distance_angstrom": 2.995}}}, "small_cells": {"asked": 6, "relaxed": 6, "with_hse06": 6, "whose_relaxation_ended_early": 0, "with_crystalline_order": 0}, "run_times": ["a learned potential's quench at 0.5 K/ps in LAMMPS, 4 melts to a run, 4 runs (400 to 401 atoms): 4,543 to 8,467 s each on 4 vCPUs (AMD EPYC, Intel Xeon).", "a learned potential's quench of 6 small cells in LAMMPS (81 atoms): 221 s on 4 vCPUs (AMD EPYC).", "r²SCAN-D3 relaxation, 6 runs (79 to 82 atoms): 106 to 264 s each on 16 vCPUs (AMD EPYC).", "r²SCAN-D3 single point, 6 runs (79 to 82 atoms): 8 to 25 s each on 16 vCPUs (AMD EPYC, Intel Xeon).", "HSE06 single point, 6 runs (79 to 82 atoms): 44 to 59 s each on 16 vCPUs (AMD EPYC, Intel Xeon)."]}